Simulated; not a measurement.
{"material": "amorphous Dy₀.₆Si₀.₄O₁.₂₄N₀.₃₁ on GaN", "family": "amorphous insulators on GaN and silicon carbide", "design": {"channel": "GaN", "host": "Dy", "guest": "Si", "share": 0.4, "nitrogen": 0.2}, "what": "one periodic stack of amorphous Dy₀.₆Si₀.₄O₁.₂₄N₀.₃₁ and GaN(0001), with two interfaces", "formula": "Dy27Ga120H18N135O63Si18", "method": "Quenched from the melt with the learned potential PET-MAD, and partly relaxed in r²SCAN (our DFT code) with the channel's inner planes held. The barriers use this stack's line-up, HSE06 edges for the channel, and dielectric-dependent PBE0 edges for the vibrating glass. The channel is two mirrored halves, whose backs are capped with hydrogen and face each other across a gap.", "check_against_measurements": {"summary": "Barriers for holes were compared with 18 photoemission values from three groups, mostly of simple oxides on GaN. A change of insulator within one group's values was 0.63 eV off, against 1.03 eV for predicting no change, but among the metal oxides alone it was hardly better than predicting no change. Barriers for electrons failed the same check (1.6 eV off, no better than no change), and oxynitrides, the interface's own dipole and the other properties are unchecked.", "properties": {"barrier for holes": {"bar": "missed, with an error in a change of 0.63 eV, where 0.5 was allowed and predicting no change gives 1.03", "least_change_taken_as_resolved": "0.65 eV"}}, "failed": {"barrier for electrons": "an error in a change of 1.63 eV, against a bar of 0.50 and 1.60 for predicting no change"}}, "known_limit": "Against 12 measured cases on GaN and SiC, ten of this method's conduction edges were within about 0.8 eV, as often high as low. MgO's was about 3 eV too low, and that of an oxide of Al and Ti 1.5 eV too high. So a change in the barrier for electrons between insulators was no better than predicting none. Where our DFT code holds a lanthanide's 4f shell in the core, it uses pslibrary's PAW files with an added f projector. That projector was set by agreement with VASP, so a repeat in VASP isn't wholly independent.", "caveats": ["The learned potential treated Dy as Y. DFT has Dy with its 4f shell in the core, so the edges leave out any 4f levels.", "By our own rule, a cell is partly crystallised if its cations' strongest Bragg peak is over half a perfect crystal's. Glassy ones have 0.15 to 0.4 of it, and some lie between.", "The hybrid's gaps of these glasses can miss those of real films by about 2 eV either way. Silica's is 9.9 eV against a measured 8.9 (Afanas'ev and Stesmans, 2000), and MgO's barriers on GaN are 2.3 eV for holes and 0.1 for electrons, against a measured 1.2 and 2.8 (Supardan and colleagues, 2019)."], "quench_ps": 13.8, "partly_crystallised": false, "strongest_bragg_peak_of_the_cations": 0.188, "barriers_ev": {"electrons": 1.715, "holes": 0.481}, "r2scan_gap_at_one_k_point_ev": 1.839, "largest_force_left_ev_angstrom": 0.069, "structure_from_learned_potential": {"lattice_angstrom": [[9.567, 5.524, 0.0], [-9.567, 5.524, 0.0], [0.0, 0.0, 47.099]], "sites_fractional": [["Ga", 0.0021, 0.5046, 0.5935], ["Ga", 0.1732, 0.8368, 0.5962], ["Ga", 0.9953, 0.0001, 0.5981], ["Ga", 0.1621, 0.3352, 0.5985], ["Ga", 0.3327, 0.6668, 0.594], ["Ga", 0.3324, 0.1706, 0.6012], ["Ga", 0.4939, 0.4977, 0.5909], ["Ga", 0.6646, 0.832, 0.5963], ["Ga", 0.4997, 0.0004, 0.5919], ["Ga", 0.6581, 0.3301, 0.5912], ["Ga", 0.8253, 0.6598, 0.5968], ["Ga", 0.8307, 0.1738, 0.5962], ["N", 0.1688, 0.6723, 0.5811], ["N", 0.3322, 0.0065, 0.5823], ["N", 0.162, 0.1649, 0.5844], ["N", 0.3258, 0.4996, 0.5807], ["N", 0.5011, 0.8315, 0.5811], ["N", 0.4911, 0.3282, 0.5805], ["N", 0.6651, 0.668, 0.5814], ["N", 0.8313, 0.0032, 0.5843], ["N", 0.6662, 0.1665, 0.5797], ["N", 0.8304, 0.4981, 0.5812], ["N", 0.9986, 0.832, 0.5855], ["N", 0.9983, 0.3342, 0.5823], ["Ga", 0.1674, 0.668, 0.54], ["Ga", 0.3326, 0.0021, 0.5409], ["Ga", 0.167, 0.1668, 0.5423], ["Ga", 0.331, 0.4995, 0.54], ["Ga", 0.5005, 0.8324, 0.54], ["Ga", 0.4974, 0.331, 0.5398], ["Ga", 0.6671, 0.6674, 0.5402], ["Ga", 0.8335, 0.0007, 0.5414], ["Ga", 0.6674, 0.1665, 0.5392], ["Ga", 0.8333, 0.5002, 0.54], ["Ga", 0.0001, 0.8334, 0.5418], ["Ga", 0.0005, 0.3329, 0.5408], ["N", 0.0, 0.5, 0.527], ["N", 0.1667, 0.8333, 0.527], ["N", 0.0, 0.0, 0.527], ["N", 0.1667, 0.3333, 0.527], ["N", 0.3333, 0.6667, 0.527], ["N", 0.3333, 0.1667, 0.527], ["N", 0.5, 0.5, 0.527], ["N", 0.6667, 0.8333, 0.527], ["N", 0.5, 0.0, 0.527], ["N", 0.6667, 0.3333, 0.527], ["N", 0.8333, 0.6667, 0.527], ["N", 0.8333, 0.1667, 0.527], ["Ga", 0.0, 0.5, 0.4854], ["Ga", 0.1667, 0.8333, 0.4854], ["Ga", 0.0, 0.0, 0.4854], ["Ga", 0.1667, 0.3333, 0.4854], ["Ga", 0.3333, 0.6667, 0.4854], ["Ga", 0.3333, 0.1667, 0.4854], ["Ga", 0.5, 0.5, 0.4854], ["Ga", 0.6667, 0.8333, 0.4854], ["Ga", 0.5, 0.0, 0.4854], ["Ga", 0.6667, 0.3333, 0.4854], ["Ga", 0.8333, 0.6667, 0.4854], ["Ga", 0.8333, 0.1667, 0.4854], ["N", 0.1667, 0.6667, 0.4718], ["N", 0.3333, 1.0, 0.4718], ["N", 0.1667, 0.1667, 0.4718], ["N", 0.3333, 0.5, 0.4718], ["N", 0.5, 0.8333, 0.4718], ["N", 0.5, 0.3333, 0.4718], ["N", 0.6667, 0.6667, 0.4718], ["N", 0.8333, 1.0, 0.4718], ["N", 0.6667, 0.1667, 0.4718], ["N", 0.8333, 0.5, 0.4718], ["N", 0.0, 0.8333, 0.4718], ["N", 1.0, 0.3333, 0.4718], ["Ga", 0.1667, 0.6667, 0.4303], ["Ga", 0.3333, 1.0, 0.4303], ["Ga", 0.1667, 0.1667, 0.4303], ["Ga", 0.3333, 0.5, 0.4303], ["Ga", 0.5, 0.8333, 0.4303], ["Ga", 0.5, 0.3333, 0.4303], ["Ga", 0.6667, 0.6667, 0.4303], ["Ga", 0.8333, 1.0, 0.4303], ["Ga", 0.6667, 0.1667, 0.4303], ["Ga", 0.8333, 0.5, 0.4303], ["Ga", 0.0, 0.8333, 0.4303], ["Ga", 1.0, 0.3333, 0.4303], ["N", 0.0, 0.5, 0.4167], ["N", 0.1667, 0.8333, 0.4167], ["N", 0.0, 0.0, 0.4167], ["N", 0.1667, 0.3333, 0.4167], ["N", 0.3333, 0.6667, 0.4167], ["N", 0.3333, 0.1667, 0.4167], ["N", 0.5, 0.5, 0.4167], ["N", 0.6667, 0.8333, 0.4167], ["N", 0.5, 0.0, 0.4167], ["N", 0.6667, 0.3333, 0.4167], ["N", 0.8333, 0.6667, 0.4167], ["N", 0.8333, 0.1667, 0.4167], ["Ga", 0.0, 0.5, 0.3751], ["Ga", 0.1667, 0.8333, 0.3751], ["Ga", 0.0, 0.0, 0.3751], ["Ga", 0.1667, 0.3333, 0.3751], ["Ga", 0.3333, 0.6667, 0.3751], ["Ga", 0.3333, 0.1667, 0.3751], ["Ga", 0.5, 0.5, 0.3751], ["Ga", 0.6667, 0.8333, 0.3751], ["Ga", 0.5, 0.0, 0.3751], ["Ga", 0.6667, 0.3333, 0.3751], ["Ga", 0.8333, 0.6667, 0.3751], ["Ga", 0.8333, 0.1667, 0.3751], ["N", 0.1667, 0.6667, 0.3616], ["N", 0.3333, 1.0, 0.3616], ["N", 0.1667, 0.1667, 0.3616], ["N", 0.3333, 0.5, 0.3616], ["N", 0.5, 0.8333, 0.3616], ["N", 0.5, 0.3333, 0.3616], ["N", 0.6667, 0.6667, 0.3616], ["N", 0.8333, 1.0, 0.3616], ["N", 0.6667, 0.1667, 0.3616], ["N", 0.8333, 0.5, 0.3616], ["N", 0.0, 0.8333, 0.3616], ["N", 1.0, 0.3333, 0.3616], ["H", 0.3333, 1.0, 0.3399], ["H", 0.1667, 0.1667, 0.3399], ["H", 0.3333, 0.5, 0.3399], ["H", 0.5, 0.8333, 0.3399], ["H", 0.6667, 0.6667, 0.3399], ["H", 0.6667, 0.1667, 0.3399], ["H", 0.8333, 0.5, 0.3399], ["H", 0.0, 0.8333, 0.3399], ["H", 1.0, 0.3333, 0.3399], ["Ga", 0.9948, 0.4964, 0.9972], ["Ga", 0.1694, 0.8301, 0.998], ["Ga", 0.9867, 0.9862, 0.0003], ["Ga", 0.1547, 0.323, 0.9995], ["Ga", 0.3408, 0.6711, 0.9996], ["Ga", 0.3361, 0.1608, 0.9991], ["Ga", 0.4936, 0.4982, 0.0008], ["Ga", 0.6808, 0.8386, 0.9997], ["Ga", 0.5165, 0.9996, 0.0024], ["Ga", 0.6665, 0.3404, 0.9995], ["Ga", 0.8325, 0.6857, 0.0008], ["Ga", 0.813, 0.1531, 0.0016], ["N", 0.165, 0.6615, 0.0114], ["N", 0.339, 0.9927, 0.0122], ["N", 0.1631, 0.1573, 0.0111], ["N", 0.3219, 0.494, 0.0126], ["N", 0.5074, 0.8292, 0.015], ["N", 0.497, 0.3312, 0.0133], ["N", 0.6602, 0.6636, 0.0153], ["N", 0.8363, 0.006, 0.016], ["N", 0.6646, 0.1782, 0.0155], ["N", 0.8347, 0.511, 0.0112], ["N", 0.01, 0.8344, 0.0145], ["N", 0.9872, 0.3268, 0.0125], ["Ga", 0.1662, 0.6659, 0.054], ["Ga", 0.3335, 0.9984, 0.0545], ["Ga", 0.1663, 0.1652, 0.0542], ["Ga", 0.3319, 0.4996, 0.0546], ["Ga", 0.5011, 0.832, 0.0557], ["Ga", 0.5, 0.3331, 0.0548], ["Ga", 0.6657, 0.6664, 0.0558], ["Ga", 0.8335, 0.0006, 0.0564], ["Ga", 0.6668, 0.1687, 0.0562], ["Ga", 0.834, 0.5019, 0.0541], ["Ga", 0.0019, 0.8334, 0.0556], ["Ga", 0.9982, 0.3328, 0.0545], ["N", 0.0, 0.5, 0.0687], ["N", 0.1667, 0.8333, 0.0687], ["N", 0.0, 0.0, 0.0687], ["N", 0.1667, 0.3333, 0.0687], ["N", 0.3333, 0.6667, 0.0687], ["N", 0.3333, 0.1667, 0.0687], ["N", 0.5, 0.5, 0.0687], ["N", 0.6667, 0.8333, 0.0687], ["N", 0.5, 0.0, 0.0687], ["N", 0.6667, 0.3333, 0.0687], ["N", 0.8333, 0.6667, 0.0687], ["N", 0.8333, 0.1667, 0.0687], ["Ga", 0.0, 0.5, 0.1103], ["Ga", 0.1667, 0.8333, 0.1103], ["Ga", 0.0, 0.0, 0.1103], ["Ga", 0.1667, 0.3333, 0.1103], ["Ga", 0.3333, 0.6667, 0.1103], ["Ga", 0.3333, 0.1667, 0.1103], ["Ga", 0.5, 0.5, 0.1103], ["Ga", 0.6667, 0.8333, 0.1103], ["Ga", 0.5, 0.0, 0.1103], ["Ga", 0.6667, 0.3333, 0.1103], ["Ga", 0.8333, 0.6667, 0.1103], ["Ga", 0.8333, 0.1667, 0.1103], ["N", 0.1667, 0.6667, 0.1239], ["N", 0.3333, 1.0, 0.1239], ["N", 0.1667, 0.1667, 0.1239], ["N", 0.3333, 0.5, 0.1239], ["N", 0.5, 0.8333, 0.1239], ["N", 0.5, 0.3333, 0.1239], ["N", 0.6667, 0.6667, 0.1239], ["N", 0.8333, 1.0, 0.1239], ["N", 0.6667, 0.1667, 0.1239], ["N", 0.8333, 0.5, 0.1239], ["N", 0.0, 0.8333, 0.1239], ["N", 1.0, 0.3333, 0.1239], ["Ga", 0.1667, 0.6667, 0.1654], ["Ga", 0.3333, 1.0, 0.1654], ["Ga", 0.1667, 0.1667, 0.1654], ["Ga", 0.3333, 0.5, 0.1654], ["Ga", 0.5, 0.8333, 0.1654], ["Ga", 0.5, 0.3333, 0.1654], ["Ga", 0.6667, 0.6667, 0.1654], ["Ga", 0.8333, 1.0, 0.1654], ["Ga", 0.6667, 0.1667, 0.1654], ["Ga", 0.8333, 0.5, 0.1654], ["Ga", 0.0, 0.8333, 0.1654], ["Ga", 1.0, 0.3333, 0.1654], ["N", 0.0, 0.5, 0.179], ["N", 0.1667, 0.8333, 0.179], ["N", 0.0, 0.0, 0.179], ["N", 0.1667, 0.3333, 0.179], ["N", 0.3333, 0.6667, 0.179], ["N", 0.3333, 0.1667, 0.179], ["N", 0.5, 0.5, 0.179], ["N", 0.6667, 0.8333, 0.179], ["N", 0.5, 0.0, 0.179], ["N", 0.6667, 0.3333, 0.179], ["N", 0.8333, 0.6667, 0.179], ["N", 0.8333, 0.1667, 0.179], ["Ga", 0.0, 0.5, 0.2206], ["Ga", 0.1667, 0.8333, 0.2206], ["Ga", 0.0, 0.0, 0.2206], ["Ga", 0.1667, 0.3333, 0.2206], ["Ga", 0.3333, 0.6667, 0.2206], ["Ga", 0.3333, 0.1667, 0.2206], ["Ga", 0.5, 0.5, 0.2206], ["Ga", 0.6667, 0.8333, 0.2206], ["Ga", 0.5, 0.0, 0.2206], ["Ga", 0.6667, 0.3333, 0.2206], ["Ga", 0.8333, 0.6667, 0.2206], ["Ga", 0.8333, 0.1667, 0.2206], ["N", 0.1667, 0.6667, 0.2342], ["N", 0.3333, 1.0, 0.2342], ["N", 0.1667, 0.1667, 0.2342], ["N", 0.3333, 0.5, 0.2342], ["N", 0.5, 0.8333, 0.2342], ["N", 0.5, 0.3333, 0.2342], ["N", 0.6667, 0.6667, 0.2342], ["N", 0.8333, 1.0, 0.2342], ["N", 0.6667, 0.1667, 0.2342], ["N", 0.8333, 0.5, 0.2342], ["N", 0.0, 0.8333, 0.2342], ["N", 1.0, 0.3333, 0.2342], ["H", 0.3333, 1.0, 0.2558], ["H", 0.1667, 0.1667, 0.2558], ["H", 0.3333, 0.5, 0.2558], ["H", 0.5, 0.8333, 0.2558], ["H", 0.6667, 0.6667, 0.2558], ["H", 0.6667, 0.1667, 0.2558], ["H", 0.8333, 0.5, 0.2558], ["H", 0.0, 0.8333, 0.2558], ["H", 1.0, 0.3333, 0.2558], ["O", 0.9812, 0.4816, 0.7971], ["Dy", 0.5254, 0.0635, 0.7571], ["N", 0.9876, 0.4681, 0.9555], ["Si", 0.6629, 0.379, 0.7556], ["N", 0.8364, 0.8405, 0.9734], ["O", 0.1486, 0.1882, 0.7802], ["N", 0.5557, 0.5211, 0.8837], ["O", 0.6952, 0.4893, 0.6872], ["O", 0.9413, 0.7976, 0.9241], ["O", 0.065, 0.6957, 0.7446], ["Dy", 0.8812, 0.6672, 0.71], ["O", 0.5173, 0.2802, 0.8635], ["N", 0.6718, 0.9892, 0.8986], ["N", 0.5369, 0.66, 0.7313], ["O", 0.7754, 0.319, 0.8533], ["O", 0.0157, 0.5314, 0.6318], ["Si", 0.1171, 0.5251, 0.8175], ["O", 0.7988, 0.198, 0.6353], ["O", 0.8116, 0.7312, 0.748], ["O", 0.7819, 0.0066, 0.677], ["Si", 0.6449, 0.6544, 0.7559], ["Dy", 0.7699, 0.9097, 0.8143], ["Si", 0.0289, 0.3444, 0.9413], ["O", 0.6568, 0.0193, 0.9731], ["Dy", 0.5263, 0.922, 0.9354], ["O", 0.2737, 0.2861, 0.8745], ["Si", 0.837, 0.85, 0.9374], ["Dy", 0.3279, 0.46, 0.7243], ["Si", 0.3622, 0.1267, 0.9283], ["Dy", 0.6157, 0.5042, 0.9312], ["Si", 0.3755, 0.8563, 0.646], ["N", 0.3931, 0.4224, 0.6803], ["Dy", 0.9472, 0.0842, 0.7502], ["O", 0.008, 0.2692, 0.727], ["Dy", 0.2378, 0.8006, 0.714], ["O", 0.9444, 0.4307, 0.6883], ["Dy", 0.4797, 0.2738, 0.6915], ["O", 0.2177, 0.5825, 0.7067], ["O", 0.4019, 0.8492, 0.6796], ["O", 0.4263, 0.8536, 0.739], ["O", 0.1295, 0.7491, 0.9043], ["O", 0.3287, 0.2589, 0.7289], ["Si", 0.3243, 0.3499, 0.648], ["Si", 0.0666, 0.2136, 0.8063], ["O", 0.4288, 0.9549, 0.85], ["O", 0.6955, 0.3536, 0.9593], ["O", 0.2944, 0.035, 0.7603], ["O", 0.3824, 0.7378, 0.8994], ["Dy", 0.1848, 0.028, 0.8039], ["N", 0.3159, 0.1879, 0.6425], ["O", 0.545, 0.7928, 0.8379], ["O", 0.0779, 0.017, 0.7275], ["N", 0.1788, 0.3558, 0.638], ["O", 0.0994, 0.1397, 0.833], ["Dy", 0.6114, 0.5981, 0.6619], ["Dy", 0.208, 0.6452, 0.932], ["O", 0.685, 0.7445, 0.9239], ["Dy", 0.1558, 0.5172, 0.6618], ["O", 0.8731, 0.6357, 0.8321], ["O", 0.4995, 0.5105, 0.9632], ["O", 0.1376, 0.4303, 0.9151], ["Dy", 0.0795, 0.0404, 0.8769], ["Dy", 0.2282, 0.7729, 0.8623], ["Si", 0.6358, 0.1534, 0.6435], ["O", 0.6363, 0.1892, 0.6771], ["O", 0.6898, 0.0579, 0.8389], ["Dy", 0.4166, 0.7201, 0.777], ["O", 0.8557, 0.8554, 0.8538], ["Dy", 0.58, 0.8583, 0.7086], ["N", 0.1996, 0.0209, 0.915], ["Dy", 0.7878, 0.2495, 0.8115], ["Dy", 0.8197, 0.4528, 0.6539], ["O", 0.6816, 0.8148, 0.6363], ["Dy", 0.6007, 0.1325, 0.8755], ["Si", 0.837, 0.0972, 0.9078], ["O", 0.2413, 0.5216, 0.7614], ["O", 0.8256, 0.4772, 0.7465], ["Si", 0.4386, 0.3471, 0.8818], ["O", 0.964, 0.9717, 0.6405], ["N", 0.9605, 0.8655, 0.8001], ["O", 0.13, 0.3784, 0.8189], ["O", 0.249, 0.6776, 0.8112], ["N", 0.5279, 0.9494, 0.7943], ["O", 0.068, 0.7743, 0.6854], ["O", 0.5799, 0.2632, 0.7315], ["Dy", 0.1511, 0.9773, 0.6644], ["O", 0.1531, 0.8129, 0.957], ["O", 0.3015, 0.0413, 0.7035], ["Si", 0.1098, 0.8541, 0.9264], ["O", 0.2341, 0.8679, 0.6363], ["O", 0.3706, 0.144, 0.962], ["O", 0.3383, 0.7009, 0.6338], ["O", 0.9578, 0.1633, 0.8823], ["O", 0.7984, 0.7891, 0.6822], ["O", 0.6282, 0.2893, 0.6302], ["Si", 0.2448, 0.091, 0.7324], ["Dy", 0.9229, 0.6569, 0.7806], ["N", 0.1211, 0.8928, 0.8473], ["O", 0.6513, 0.2811, 0.7827], ["Si", 0.8226, 0.3765, 0.9379], ["O", 0.7874, 0.448, 0.9109], ["O", 0.0995, 0.2825, 0.9617], ["N", 0.5152, 0.9967, 0.6318], ["O", 0.0999, 0.5374, 0.8523], ["O", 0.464, 0.4715, 0.6288], ["O", 0.6302, 0.7295, 0.7848], ["O", 0.61, 0.4903, 0.764], ["Dy", 0.128, 0.3639, 0.8709], ["O", 0.7173, 0.0505, 0.7324], ["Si", 0.5334, 0.9317, 0.829], ["Dy", 0.8322, 0.2046, 0.6964], ["Dy", 0.05, 0.4807, 0.7406], ["O", 0.4347, 0.2888, 0.9152], ["O", 0.9018, 0.0099, 0.925], ["Si", 0.9536, 0.8077, 0.8348], ["Si", 0.814, 0.9037, 0.6582], ["Dy", 0.7422, 0.4832, 0.8657], ["N", 0.8986, 0.1363, 0.7954], ["Dy", 0.5748, 0.7443, 0.8829], ["N", 0.8605, 0.242, 0.928], ["O", 0.3733, 0.7355, 0.9621], ["O", 0.7812, 0.6097, 0.6339], ["O", 0.4688, 0.0703, 0.9175]]}, "structure_after_r2scan": {"lattice_angstrom": [[9.567, 5.524, 0.0], [-9.567, 5.524, 0.0], [0.0, 0.0, 47.099]], "sites_fractional": [["Ga", 0.0044, 0.5043, 0.5941], ["Ga", 0.1751, 0.8363, 0.5966], ["Ga", 0.9976, 0.9997, 0.5983], ["Ga", 0.1642, 0.3346, 0.5991], ["Ga", 0.3344, 0.6665, 0.5943], ["Ga", 0.3333, 0.17, 0.6016], ["Ga", 0.4955, 0.4972, 0.5913], ["Ga", 0.6666, 0.8314, 0.5967], ["Ga", 0.5018, 0.0001, 0.5923], ["Ga", 0.6589, 0.3289, 0.5918], ["Ga", 0.8272, 0.6588, 0.5971], ["Ga", 0.8327, 0.1733, 0.5964], ["N", 0.1706, 0.6721, 0.5812], ["N", 0.3342, 0.0058, 0.5826], ["N", 0.1636, 0.1646, 0.5845], ["N", 0.3278, 0.4995, 0.5809], ["N", 0.503, 0.8312, 0.5813], ["N", 0.493, 0.328, 0.5808], ["N", 0.6669, 0.6675, 0.5817], ["N", 0.833, 0.0025, 0.5845], ["N", 0.6678, 0.1661, 0.5799], ["N", 0.8318, 0.4966, 0.5816], ["N", 0.0005, 0.8315, 0.5856], ["N", 0.0003, 0.3339, 0.5825], ["Ga", 0.1675, 0.668, 0.5402], ["Ga", 0.3329, 0.0022, 0.5411], ["Ga", 0.167, 0.1669, 0.5424], ["Ga", 0.3311, 0.4994, 0.5402], ["Ga", 0.5007, 0.8324, 0.5402], ["Ga", 0.4976, 0.3309, 0.54], ["Ga", 0.6672, 0.6674, 0.5405], ["Ga", 0.8337, 0.0007, 0.5416], ["Ga", 0.6675, 0.1666, 0.5394], ["Ga", 0.8334, 0.5, 0.5403], ["Ga", 0.0004, 0.8334, 0.5419], ["Ga", 0.0008, 0.333, 0.5411], ["N", 0.0, 0.5, 0.527], ["N", 0.1667, 0.8333, 0.527], ["N", 0.0, 0.0, 0.527], ["N", 0.1667, 0.3333, 0.527], ["N", 0.3333, 0.6667, 0.527], ["N", 0.3333, 0.1667, 0.527], ["N", 0.5, 0.5, 0.527], ["N", 0.6667, 0.8333, 0.527], ["N", 0.5, 0.0, 0.527], ["N", 0.6667, 0.3333, 0.527], ["N", 0.8333, 0.6667, 0.527], ["N", 0.8333, 0.1667, 0.527], ["Ga", 0.0, 0.5, 0.4854], ["Ga", 0.1667, 0.8333, 0.4854], ["Ga", 0.0, 0.0, 0.4854], ["Ga", 0.1667, 0.3333, 0.4854], ["Ga", 0.3333, 0.6667, 0.4854], ["Ga", 0.3333, 0.1667, 0.4854], ["Ga", 0.5, 0.5, 0.4854], ["Ga", 0.6667, 0.8333, 0.4854], ["Ga", 0.5, 0.0, 0.4854], ["Ga", 0.6667, 0.3333, 0.4854], ["Ga", 0.8333, 0.6667, 0.4854], ["Ga", 0.8333, 0.1667, 0.4854], ["N", 0.1667, 0.6667, 0.4718], ["N", 0.3333, 1.0, 0.4718], ["N", 0.1667, 0.1667, 0.4718], ["N", 0.3333, 0.5, 0.4718], ["N", 0.5, 0.8333, 0.4718], ["N", 0.5, 0.3333, 0.4718], ["N", 0.6667, 0.6667, 0.4718], ["N", 0.8333, 1.0, 0.4718], ["N", 0.6667, 0.1667, 0.4718], ["N", 0.8333, 0.5, 0.4718], ["N", 0.0, 0.8333, 0.4718], ["N", 1.0, 0.3333, 0.4718], ["Ga", 0.1667, 0.6667, 0.4303], ["Ga", 0.3333, 1.0, 0.4303], ["Ga", 0.1667, 0.1667, 0.4303], ["Ga", 0.3333, 0.5, 0.4303], ["Ga", 0.5, 0.8333, 0.4303], ["Ga", 0.5, 0.3333, 0.4303], ["Ga", 0.6667, 0.6667, 0.4303], ["Ga", 0.8333, 1.0, 0.4303], ["Ga", 0.6667, 0.1667, 0.4303], ["Ga", 0.8333, 0.5, 0.4303], ["Ga", 0.0, 0.8333, 0.4303], ["Ga", 1.0, 0.3333, 0.4303], ["N", 0.0, 0.5, 0.4167], ["N", 0.1667, 0.8333, 0.4167], ["N", 0.0, 0.0, 0.4167], ["N", 0.1667, 0.3333, 0.4167], ["N", 0.3333, 0.6667, 0.4167], ["N", 0.3333, 0.1667, 0.4167], ["N", 0.5, 0.5, 0.4167], ["N", 0.6667, 0.8333, 0.4167], ["N", 0.5, 0.0, 0.4167], ["N", 0.6667, 0.3333, 0.4167], ["N", 0.8333, 0.6667, 0.4167], ["N", 0.8333, 0.1667, 0.4167], ["Ga", 0.0, 0.5, 0.3751], ["Ga", 0.1667, 0.8333, 0.3751], ["Ga", 0.0, 0.0, 0.3751], ["Ga", 0.1667, 0.3333, 0.3751], ["Ga", 0.3333, 0.6667, 0.3751], ["Ga", 0.3333, 0.1667, 0.3751], ["Ga", 0.5, 0.5, 0.3751], ["Ga", 0.6667, 0.8333, 0.3751], ["Ga", 0.5, 0.0, 0.3751], ["Ga", 0.6667, 0.3333, 0.3751], ["Ga", 0.8333, 0.6667, 0.3751], ["Ga", 0.8333, 0.1667, 0.3751], ["N", 0.1667, 0.6667, 0.3616], ["N", 0.3333, 1.0, 0.3616], ["N", 0.1667, 0.1667, 0.3616], ["N", 0.3333, 0.5, 0.3616], ["N", 0.5, 0.8333, 0.3616], ["N", 0.5, 0.3333, 0.3616], ["N", 0.6667, 0.6667, 0.3616], ["N", 0.8333, 1.0, 0.3616], ["N", 0.6667, 0.1667, 0.3616], ["N", 0.8333, 0.5, 0.3616], ["N", 0.0, 0.8333, 0.3616], ["N", 1.0, 0.3333, 0.3616], ["H", 0.3333, 1.0, 0.3399], ["H", 0.1667, 0.1667, 0.3399], ["H", 0.3333, 0.5, 0.3399], ["H", 0.5, 0.8333, 0.3399], ["H", 0.6667, 0.6667, 0.3399], ["H", 0.6667, 0.1667, 0.3399], ["H", 0.8333, 0.5, 0.3399], ["H", 0.0, 0.8333, 0.3399], ["H", 1.0, 0.3333, 0.3399], ["Ga", 0.998, 0.4988, 0.9975], ["Ga", 0.1712, 0.8324, 0.9982], ["Ga", 0.9888, 0.9862, 0.0002], ["Ga", 0.1578, 0.3257, 0.9995], ["Ga", 0.3432, 0.6744, 0.9996], ["Ga", 0.3402, 0.1632, 0.9989], ["Ga", 0.4966, 0.5006, 0.0007], ["Ga", 0.6824, 0.8392, 0.9997], ["Ga", 0.5179, 0.0007, 0.0021], ["Ga", 0.6689, 0.3419, 0.9993], ["Ga", 0.8352, 0.6865, 0.001], ["Ga", 0.8154, 0.1539, 0.0011], ["N", 0.1676, 0.6641, 0.0117], ["N", 0.3408, 0.9945, 0.0124], ["N", 0.166, 0.159, 0.0108], ["N", 0.3247, 0.4966, 0.0126], ["N", 0.5096, 0.8312, 0.0151], ["N", 0.4999, 0.3336, 0.0134], ["N", 0.6627, 0.6655, 0.0155], ["N", 0.838, 0.0062, 0.0158], ["N", 0.667, 0.1791, 0.0153], ["N", 0.8372, 0.5122, 0.0114], ["N", 0.0123, 0.8357, 0.015], ["N", 0.9894, 0.3278, 0.0125], ["Ga", 0.1665, 0.6663, 0.0539], ["Ga", 0.3338, 0.9986, 0.0544], ["Ga", 0.1665, 0.1652, 0.054], ["Ga", 0.3321, 0.5, 0.0545], ["Ga", 0.5013, 0.8323, 0.0557], ["Ga", 0.5005, 0.3335, 0.0547], ["Ga", 0.6658, 0.6666, 0.0558], ["Ga", 0.8336, 0.0006, 0.0562], ["Ga", 0.6669, 0.1689, 0.056], ["Ga", 0.8343, 0.5022, 0.054], ["Ga", 0.0021, 0.8335, 0.0557], ["Ga", 0.9981, 0.3327, 0.0544], ["N", 0.0, 0.5, 0.0687], ["N", 0.1667, 0.8333, 0.0687], ["N", 0.0, 0.0, 0.0687], ["N", 0.1667, 0.3333, 0.0687], ["N", 0.3333, 0.6667, 0.0687], ["N", 0.3333, 0.1667, 0.0687], ["N", 0.5, 0.5, 0.0687], ["N", 0.6667, 0.8333, 0.0687], ["N", 0.5, 0.0, 0.0687], ["N", 0.6667, 0.3333, 0.0687], ["N", 0.8333, 0.6667, 0.0687], ["N", 0.8333, 0.1667, 0.0687], ["Ga", 0.0, 0.5, 0.1103], ["Ga", 0.1667, 0.8333, 0.1103], ["Ga", 0.0, 0.0, 0.1103], ["Ga", 0.1667, 0.3333, 0.1103], ["Ga", 0.3333, 0.6667, 0.1103], ["Ga", 0.3333, 0.1667, 0.1103], ["Ga", 0.5, 0.5, 0.1103], ["Ga", 0.6667, 0.8333, 0.1103], ["Ga", 0.5, 0.0, 0.1103], ["Ga", 0.6667, 0.3333, 0.1103], ["Ga", 0.8333, 0.6667, 0.1103], ["Ga", 0.8333, 0.1667, 0.1103], ["N", 0.1667, 0.6667, 0.1239], ["N", 0.3333, 1.0, 0.1239], ["N", 0.1667, 0.1667, 0.1239], ["N", 0.3333, 0.5, 0.1239], ["N", 0.5, 0.8333, 0.1239], ["N", 0.5, 0.3333, 0.1239], ["N", 0.6667, 0.6667, 0.1239], ["N", 0.8333, 1.0, 0.1239], ["N", 0.6667, 0.1667, 0.1239], ["N", 0.8333, 0.5, 0.1239], ["N", 0.0, 0.8333, 0.1239], ["N", 1.0, 0.3333, 0.1239], ["Ga", 0.1667, 0.6667, 0.1654], ["Ga", 0.3333, 1.0, 0.1654], ["Ga", 0.1667, 0.1667, 0.1654], ["Ga", 0.3333, 0.5, 0.1654], ["Ga", 0.5, 0.8333, 0.1654], ["Ga", 0.5, 0.3333, 0.1654], ["Ga", 0.6667, 0.6667, 0.1654], ["Ga", 0.8333, 1.0, 0.1654], ["Ga", 0.6667, 0.1667, 0.1654], ["Ga", 0.8333, 0.5, 0.1654], ["Ga", 0.0, 0.8333, 0.1654], ["Ga", 1.0, 0.3333, 0.1654], ["N", 0.0, 0.5, 0.179], ["N", 0.1667, 0.8333, 0.179], ["N", 0.0, 0.0, 0.179], ["N", 0.1667, 0.3333, 0.179], ["N", 0.3333, 0.6667, 0.179], ["N", 0.3333, 0.1667, 0.179], ["N", 0.5, 0.5, 0.179], ["N", 0.6667, 0.8333, 0.179], ["N", 0.5, 0.0, 0.179], ["N", 0.6667, 0.3333, 0.179], ["N", 0.8333, 0.6667, 0.179], ["N", 0.8333, 0.1667, 0.179], ["Ga", 0.0, 0.5, 0.2206], ["Ga", 0.1667, 0.8333, 0.2206], ["Ga", 0.0, 0.0, 0.2206], ["Ga", 0.1667, 0.3333, 0.2206], ["Ga", 0.3333, 0.6667, 0.2206], ["Ga", 0.3333, 0.1667, 0.2206], ["Ga", 0.5, 0.5, 0.2206], ["Ga", 0.6667, 0.8333, 0.2206], ["Ga", 0.5, 0.0, 0.2206], ["Ga", 0.6667, 0.3333, 0.2206], ["Ga", 0.8333, 0.6667, 0.2206], ["Ga", 0.8333, 0.1667, 0.2206], ["N", 0.1667, 0.6667, 0.2342], ["N", 0.3333, 1.0, 0.2342], ["N", 0.1667, 0.1667, 0.2342], ["N", 0.3333, 0.5, 0.2342], ["N", 0.5, 0.8333, 0.2342], ["N", 0.5, 0.3333, 0.2342], ["N", 0.6667, 0.6667, 0.2342], ["N", 0.8333, 1.0, 0.2342], ["N", 0.6667, 0.1667, 0.2342], ["N", 0.8333, 0.5, 0.2342], ["N", 0.0, 0.8333, 0.2342], ["N", 1.0, 0.3333, 0.2342], ["H", 0.3333, 1.0, 0.2558], ["H", 0.1667, 0.1667, 0.2558], ["H", 0.3333, 0.5, 0.2558], ["H", 0.5, 0.8333, 0.2558], ["H", 0.6667, 0.6667, 0.2558], ["H", 0.6667, 0.1667, 0.2558], ["H", 0.8333, 0.5, 0.2558], ["H", 0.0, 0.8333, 0.2558], ["H", 1.0, 0.3333, 0.2558], ["O", 0.9948, 0.4906, 0.7974], ["Dy", 0.5384, 0.0654, 0.7572], ["N", 0.9962, 0.477, 0.9559], ["Si", 0.6746, 0.382, 0.7562], ["N", 0.8412, 0.8369, 0.9738], ["O", 0.1607, 0.1936, 0.7801], ["N", 0.566, 0.5304, 0.8842], ["O", 0.7009, 0.488, 0.6874], ["O", 0.9562, 0.8206, 0.9225], ["O", 0.0745, 0.6986, 0.7454], ["Dy", 0.8877, 0.663, 0.7103], ["O", 0.5303, 0.2894, 0.8646], ["N", 0.6825, 0.9958, 0.8987], ["N", 0.5464, 0.6611, 0.7322], ["O", 0.7894, 0.3283, 0.8541], ["O", 0.0213, 0.5311, 0.6323], ["Si", 0.1302, 0.5322, 0.8179], ["O", 0.8031, 0.1987, 0.6354], ["O", 0.8222, 0.7335, 0.748], ["O", 0.7899, 0.0062, 0.6775], ["Si", 0.6563, 0.6576, 0.7565], ["Dy", 0.7843, 0.9159, 0.8151], ["Si", 0.0371, 0.3542, 0.9412], ["O", 0.6594, 0.0185, 0.9732], ["Dy", 0.5329, 0.929, 0.9347], ["O", 0.2854, 0.2936, 0.8755], ["Si", 0.8457, 0.8592, 0.9381], ["Dy", 0.3367, 0.4624, 0.7252], ["Si", 0.379, 0.1391, 0.9288], ["Dy", 0.6288, 0.5182, 0.9314], ["Si", 0.3792, 0.8554, 0.6464], ["N", 0.3993, 0.4227, 0.6807], ["Dy", 0.9553, 0.0854, 0.7507], ["O", 0.0134, 0.2706, 0.7279], ["Dy", 0.2461, 0.8027, 0.7152], ["O", 0.9507, 0.4317, 0.6886], ["Dy", 0.4882, 0.2758, 0.6921], ["O", 0.2248, 0.5832, 0.708], ["O", 0.4058, 0.8463, 0.6799], ["O", 0.4375, 0.8543, 0.7394], ["O", 0.144, 0.7644, 0.9045], ["O", 0.3412, 0.2618, 0.7292], ["Si", 0.3292, 0.3499, 0.6485], ["Si", 0.0795, 0.2201, 0.8062], ["O", 0.4434, 0.9609, 0.8509], ["O", 0.7052, 0.3644, 0.9595], ["O", 0.305, 0.0363, 0.7601], ["O", 0.3931, 0.7463, 0.8999], ["Dy", 0.1958, 0.0333, 0.8032], ["N", 0.3182, 0.1873, 0.6425], ["O", 0.5622, 0.8023, 0.8381], ["O", 0.0889, 0.0226, 0.728], ["N", 0.1851, 0.359, 0.6385], ["O", 0.1151, 0.1491, 0.8331], ["Dy", 0.6179, 0.5974, 0.6622], ["Dy", 0.215, 0.6534, 0.9317], ["O", 0.6959, 0.7532, 0.9239], ["Dy", 0.1618, 0.5195, 0.6628], ["O", 0.8864, 0.643, 0.8325], ["O", 0.5062, 0.5173, 0.9632], ["O", 0.1444, 0.4394, 0.9147], ["Dy", 0.0963, 0.0477, 0.8765], ["Dy", 0.2412, 0.7803, 0.8621], ["Si", 0.6401, 0.1522, 0.6441], ["O", 0.6426, 0.1872, 0.6777], ["O", 0.7026, 0.0676, 0.8384], ["Dy", 0.4301, 0.7237, 0.7776], ["O", 0.8737, 0.8657, 0.8541], ["Dy", 0.5868, 0.858, 0.7088], ["N", 0.2156, 0.0359, 0.916], ["Dy", 0.8068, 0.2619, 0.812], ["Dy", 0.8246, 0.4503, 0.654], ["O", 0.6868, 0.8141, 0.6367], ["Dy", 0.6144, 0.1411, 0.8751], ["Si", 0.8455, 0.1039, 0.9092], ["O", 0.2505, 0.5235, 0.7626], ["O", 0.8363, 0.4802, 0.7465], ["Si", 0.4508, 0.3566, 0.8826], ["O", 0.9695, 0.971, 0.6406], ["N", 0.9729, 0.872, 0.8002], ["O", 0.1384, 0.3831, 0.8193], ["O", 0.2644, 0.6833, 0.8119], ["N", 0.5328, 0.9507, 0.7945], ["O", 0.0764, 0.7734, 0.6863], ["O", 0.5898, 0.2667, 0.7322], ["Dy", 0.1565, 0.9763, 0.6652], ["O", 0.1551, 0.8201, 0.9574], ["O", 0.3096, 0.0421, 0.7035], ["Si", 0.1225, 0.8684, 0.9265], ["O", 0.238, 0.8679, 0.6369], ["O", 0.3907, 0.1498, 0.9627], ["O", 0.3411, 0.7004, 0.6339], ["O", 0.9717, 0.165, 0.8848], ["O", 0.8077, 0.7883, 0.6822], ["O", 0.6314, 0.288, 0.6308], ["Si", 0.2556, 0.0939, 0.7325], ["Dy", 0.9316, 0.6619, 0.7808], ["N", 0.1363, 0.9002, 0.847], ["O", 0.6658, 0.2849, 0.7832], ["Si", 0.8319, 0.3866, 0.938], ["O", 0.7997, 0.4618, 0.9113], ["O", 0.1092, 0.2942, 0.9616], ["N", 0.5195, 0.9955, 0.6323], ["O", 0.1124, 0.5443, 0.8526], ["O", 0.4697, 0.4713, 0.6292], ["O", 0.6441, 0.7343, 0.7854], ["O", 0.624, 0.4946, 0.7653], ["Dy", 0.1357, 0.3662, 0.8712], ["O", 0.7247, 0.0503, 0.7327], ["Si", 0.5465, 0.9391, 0.8291], ["Dy", 0.8397, 0.2046, 0.697], ["Dy", 0.0596, 0.4826, 0.7418], ["O", 0.4491, 0.3014, 0.9162], ["O", 0.9009, 0.0223, 0.9304], ["Si", 0.9683, 0.815, 0.8348], ["Si", 0.8203, 0.9026, 0.6585], ["Dy", 0.7537, 0.492, 0.866], ["N", 0.9111, 0.1419, 0.7957], ["Dy", 0.5845, 0.7518, 0.8832], ["N", 0.8681, 0.2524, 0.928], ["O", 0.3767, 0.7439, 0.9625], ["O", 0.7865, 0.6082, 0.6342], ["O", 0.4847, 0.0833, 0.9173]]}, "definitions": "The barrier for holes is the channel's valence edge less the insulator's, and that for electrons is the insulator's conduction edge less the channel's. By our own rule, the glass's valence edge passes over one filled level for every 20 anions, which in oxides usually puts it 0.2 to 0.7 eV under the highest, and with nitrogen can put it further. Its conduction edge passes over up to as many empty levels that are spread over fewer than ten atoms.", "run_times": ["r²SCAN and HSE06 on the channel's crystal in our DFT code (4 atoms): 11 s on 16 vCPUs (Intel Xeon).", "melt, quench and vibrations of the glass with PET-MAD, 6 runs (107 atoms): 843 to 2,946 s each on 4 vCPUs (AMD EPYC, Intel Xeon).", "r²SCAN relaxation of the glass in our DFT code, 6 runs (107 atoms): 117 to 665 s each on 16 vCPUs (AMD EPYC, Intel Xeon).", "levels of the glass in our DFT code, once with HSE06 and twice with dielectric-dependent PBE0, 6 runs (107 atoms): 347 to 951 s each on 16 vCPUs (Intel Xeon).", "melt and quench of the insulator on the channel with PET-MAD, 10 runs (291 atoms): 682 to 3,640 s each on 16 vCPUs (AMD EPYC, Intel Xeon).", "r²SCAN relaxation of the stack in our DFT code, 10 runs (381 atoms): 353 to 1,238 s each on 16 vCPUs (AMD EPYC, Intel Xeon)."]}